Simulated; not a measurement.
{"formula": "Sr3Ga2P4", "space_group": "Pnnm", "property": "band gap", "method": {"name": "HSE06, without phonons or spin–orbit coupling, but for the values that name the coupling", "program": "dft", "known_error": "In our tests on 150 semiconductors to which it gave 1 to 4 eV, HSE06 missed the measured gap by 0.3 eV on average, and was up to about 1 eV too narrow in ionic ones."}, "values": {"band_gap_eV": 1.19, "gap_type": "direct", "valence_top_at": "Γ", "conduction_bottom_at": "Γ", "least_direct_gap_eV": 1.19, "band_gap_with_spin_orbit_eV": 1.18}, "structure": {"cell": {"a": 6.853, "b": 15.832, "c": 4.104}, "sites": [["Sr", "2a", 0, 0, 0], ["Sr", "4g", 0.297, 0.2006, 0], ["Ga", "4g", 0.1258, 0.4176, 0], ["P", "4g", 0.219, 0.5634, 0], ["P", "4g", 0.2601, 0.841, 0]], "relaxed_in": "r²SCAN+rVV10", "starting_structure": "a calculated one from the Open Quantum Materials Database"}, "ground_state": {"method": "r²SCAN+rVV10", "program": "dft", "energy_above_hull_meV_per_atom": 25, "band_gap_eV": 0.78, "magnetic_order": "none"}, "notes_on_the_results": {"notes": ["The gap with spin–orbit coupling is HSE06's, less the 0.01 eV that the coupling takes from the gap in r²SCAN on this structure.", "The remaining notes are on the crystal's structure and ground state.", "The crystal lies 25 meV per atom above another structure of this formula, one from the Materials Project in space group C2/c."]}, "run_times": {"this_property": ["HSE06 single point with band energies (18 atoms, 32 k-points, bands at 5 k-points): 26 s on 32 vCPUs (AMD EPYC).", "r²SCAN single point, 2 runs (18 atoms): 11 s (24 k-points) and 23 s (100 k-points) on 4 vCPUs (AMD EPYC).", "r²SCAN single point with band energies (18 atoms, 48 k-points, bands at 90 k-points): 19 s on 16 vCPUs (AMD EPYC).", "r²SCAN single point with band energies (18 atoms, 48 k-points, bands at 16 k-points): 23 s on 4 vCPUs (AMD EPYC).", "r²SCAN+SOC single point with band energies (18 atoms, 32 k-points, with a search for the band edges over many further k-points): 20 s on 16 vCPUs (AMD EPYC).", "Together these used 28 vCPU-minutes.", "Of these, the runs added for a study of the band edges with spin–orbit coupling (methods run: r²SCAN, r²SCAN+SOC) used 14 vCPU-minutes.", "A calculation may also rest on runs that weren't added for it."]}}